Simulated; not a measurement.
{"formula": "Cd2GeSiAs4", "space_group": "I-4", "property": "electronic permittivity and Born charges", "method": {"name": "HSE06 perturbation theory, with the ions held, on the structure from r²SCAN+rVV10", "program": "dft", "known_error": "In our tests of HSE06 on 19 crystals without moments, the electronic permittivity was typically 2% from the measured one, and at worst 35% too low."}, "notes": ["The indices and the reflectance, at normal incidence, hold well below the gap and above the vibrations, and the polarisability is by Clausius and Mossotti's relation. A single permittivity is a mean over directions, and the single index and the reflectance follow from the mean electronic permittivity. The principal indices are listed lowest first, and the birefringence is their spread.", "Tensors have x along a and y in the plane of a and b, and a Born tensor is that of the atom at its site's listed position, with a row for each direction of the field. An element's sites are numbered in the structure's order.", "The structure's stability wasn't tested in HSE06."], "caution": "Some of these results are doubtful; see the notes after them.", "structure": {"cell": {"a": 5.925, "c": 11.07}, "sites": [["Cd", "2a", 0, 0, 0], ["Cd", "2c", 0, 0.5, 0.25], ["Ge", "2b", 0, 0, 0.5], ["Si", "2d", 0, 0.5, 0.75], ["As", "8g", 0.2159, 0.2557, 0.6278]], "relaxed_in": "r²SCAN+rVV10", "starting_structure": "a calculated one from the Open Quantum Materials Database"}, "values": {"electronic_permittivity": 11.4, "refractive_index": 3.38, "principal_refractive_indices": [3.376, 3.376, 3.399], "birefringence": 0.023, "reflectance_below_the_gap": 0.296, "electronic_polarisability_Å3_per_formula_unit": 36.0, "electronic_permittivity_tensor": [[11.4, 0, 0], [0, 11.4, 0], [0, 0, 11.6]], "born_charges_e": [{"site": "Cd1", "mean": 2.15, "tensor": [[2.29, 0.04, 0], [-0.04, 2.29, 0], [0, 0, 1.87]]}, {"site": "Cd2", "mean": 2.1, "tensor": [[2.31, -0.05, 0], [0.05, 2.31, 0], [0, 0, 1.67]]}, {"site": "Ge", "mean": 2.04, "tensor": [[1.98, -0.14, 0], [0.14, 1.98, 0], [0, 0, 2.16]]}, {"site": "Si", "mean": 1.87, "tensor": [[1.86, 0.41, 0], [-0.41, 1.86, 0], [0, 0, 1.89]]}, {"site": "As", "mean": -2.04, "tensor": [[-2.1, 0.04, 0.18], [0.17, -2.13, -0.11], [0.23, 0.05, -1.9]]}]}, "ground_state": {"method": "r²SCAN+rVV10", "program": "dft", "energy_above_hull_meV_per_atom": 0, "magnetic_order": "none"}, "notes_on_the_results": {"notes": ["Where the gap without exact exchange is narrow or closed, as it is here, HSE06's electronic permittivity can be far off.", "The remaining notes are on the crystal's structure and ground state.", "At its size, the gap in r²SCAN+rVV10 is typically 20 to 40% too narrow, by our tests, and can be under half the real one."]}, "run_times": {"this_property": ["HSE06 single point (8 atoms, 4×4×4 k-mesh): 75 s on 16 vCPUs (Intel Xeon).", "HSE06 DFPT permittivity and Born charges with their ground state (8 atoms, 4×4×4 k-mesh, 10×10×10 k-mesh for the field's response in a reduced basis, 2×2×2 k-mesh for the exact exchange in that response): 8.5 min on 32 vCPUs (Intel Xeon).", "Together these used 4.9 vCPU-hours."]}}